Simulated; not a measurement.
{"formula": "Nd3Ni13B2", "space_group": "P6/mmm", "property": "electric field gradients and quadrupole couplings", "method": {"name": "r²SCAN", "program": "our DFT code", "known_error": "In our tests on 74 crystals, none a known magnet or with a U, 83 quadrupole couplings lay typically 10% from the measured ones, but small ones can be far off, and in four salts with nearly degenerate d orbitals Fe's Mössbauer splittings were mostly 1.6 to 3 times too large."}, "notes": ["The gradients are for atoms at rest. Vzz is the tensor's principal value of largest size. A coupling is the size of eQVzz/h, for the isotope's tabulated quadrupole moment Q (Stone, IAEA, INDC(NDS)-0833, 2021). A site's number counts its element's sites in the structure's order.", "The gradients are those of the magnetic state, whose order, uneven filling of the orbitals or slight distortion can give a site a gradient or an asymmetry that the structure's symmetry forbids. Where it makes a site's atoms differ, the largest is given. An NQR line leaves out the hyperfine field of that order, which would split it.", "In our tests on five metals of lanthanides with 4f in the core, each relaxed in both codes, our DFT code's and VASP's gradients at atoms other than the lanthanide and Pt differed by up to a quarter, and small ones and their asymmetries by more.", "Any hyperfine field from the 4f moments of Nd is left out.", "The remaining notes are on the crystal's structure and ground state.", "Nd is calculated as trivalent, with its 4f electrons held in the core, so their moment and levels are left out. Its PAW file is pslibrary's, regenerated with an added f projector that was set by agreement with VASP."], "caution": "Some of these results are doubtful; see the notes after them.", "values": {"sites": {"Nd1": {"Vzz_1e21_V_per_m2": null}, "Nd2": {"Vzz_1e21_V_per_m2": null}, "Ni1": {"Vzz_1e21_V_per_m2": -0.96, "asymmetry": 0.55, "isotope": "61Ni", "quadrupole_coupling_size_MHz": 3.76, "highest_NQR_line_MHz": 1.97}, "Ni2": {"Vzz_1e21_V_per_m2": -0.25, "asymmetry": 0.0, "isotope": "61Ni", "quadrupole_coupling_size_MHz": 0.963, "highest_NQR_line_MHz": 0.481}, "Ni3": {"Vzz_1e21_V_per_m2": -3.18, "asymmetry": 0.44, "isotope": "61Ni", "quadrupole_coupling_size_MHz": 12.4, "highest_NQR_line_MHz": 6.42}, "B": {"Vzz_1e21_V_per_m2": -0.52, "asymmetry": 0.0, "Vzz_axis": "along c", "isotope": "11B", "quadrupole_coupling_size_MHz": 0.506, "highest_NQR_line_MHz": 0.253}}}, "structure": {"cell": {"a": 4.995, "c": 10.829}, "sites": [["Nd", "1a", 0, 0, 0], ["Nd", "2e", 0, 0, 0.3276], ["Ni", "3g", 0.5, 0, 0.5], ["Ni", "4h", "1/3", "2/3", 0.3196], ["Ni", "6i", 0.5, 0, 0.1329], ["B", "2c", "1/3", "2/3", 0]], "relaxed_in": "r²SCAN", "starting_structure": "a measured one from the Crystallography Open Database"}, "ground_state": {"method": "r²SCAN", "program": "our DFT code", "energy_above_hull_meV_per_atom": 3, "magnetic_order_without_4f_moments": "antiferromagnetic", "kind_of_order_is_decided_in_this_method": false}, "notes_on_the_results": {"notes": ["In 10²¹ V/m², Vzz comes out as +24.2 (asymmetry 0.00) at Nd1 and +10.9 (asymmetry 0.00) at Nd2. That isn't given as a value, since the 4f electrons are frozen as a round shell, which leaves out their own gradient.", "By Löwdin's projections, B's p orbital along the axis of Vzz holds 1.02 electrons, and the two across it 0.89 each on average. These counts move charge from anions to cations, so they compare only between sites with like neighbours, and to about 0.03 electron. In our tests an imbalance of under 0.2 electron followed the gradient poorly.", "The gradient at Ni1, Ni2 and Ni3 is less sure than the known error says. In our repeats of gradients over 0.3 × 10²¹ V/m² that passed our other checks, our DFT code's and VASP's sizes differed by over a quarter at 17 of 48 sites of Ni and 12 of 44 of Ir, against 4% of all others.", "At Ni1, Ni2 and Ni3, a coarser mesh of k-points may change the gradient by up to a quarter, or by 0.04 × 10²¹ V/m² where it is small.", "The remaining notes are on the crystal's structure and ground state.", "The magnetic order is undecided, since the lowest states are too close to rank with confidence. DFT often gives a metal weak moments, outside its 4f shells, that the real one lacks, so this one's may not be real. In the real crystal, ordered 4f spins can induce such weak moments, and set their order."]}, "run_times": {"this_property": ["Our DFT code, r²SCAN single point with electric field gradients, 2 runs (36 atoms, spin-polarised): 58 s (162 k-points) and 86 s (363 k-points) on 16 vCPUs (AMD EPYC).", "Our DFT code, r²SCAN single point (36 atoms, 300 k-points, spin-polarised): 91 s on 16 vCPUs (AMD EPYC).", "Together these used 63 vCPU-minutes."]}}